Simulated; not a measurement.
{"formula": "Pt2CuIn", "space_group": "P4/mmm", "property": "Raman spectrum", "method": {"name": "harmonic modes at Γ, from force constants by perturbation theory in r²SCAN", "program": "The DFT code, with our own scripts for the modes and their symmetries", "known_error": "In our tests on 8 metals, half of 23 measured Raman lines were met within 2.1%, but three were 13 to 15% off."}, "notes": ["The k-points can move a metal's low modes far: in our tests a denser mesh raised one by half in one metal, and made a large imaginary one real in another.", "The values leave out spin–orbit coupling.", "The remaining notes are on the crystal's structure and ground state.", "A real form can lie above another if it is made at high pressure or temperature. DFT can also misrank two forms, as r²SCAN puts rutile above anatase, and hcp Co above bcc."], "caution": "The crystal's structure or ground state is in some doubt; see the notes after the results.", "values": {"lines_allowed_by_symmetry": 0, "strongest_line_cm-1": null, "strongest_line_percent_of_area": null, "strongest_line_efficiency_1e-9_per_cm_per_sr": 0, "total_efficiency_1e-9_per_cm_per_sr": 0, "lines": [], "optical_modes_by_where_symmetry_allows_them": {"infrared": "2A2u + 3Eu", "neither Raman nor infrared": "B2u"}}, "structure": {"cell": {"a": 4.042, "c": 3.774}, "sites": [["Pt", "2e", 0, 0.5, 0.5], ["Cu", "1a", 0, 0, 0], ["In", "1c", 0.5, 0.5, 0]], "relaxed_in": "r²SCAN", "starting_structure": "a calculated one from the Materials Project"}, "ground_state": {"method": "r²SCAN", "program": "dft", "energy_above_hull_meV_per_atom": 9, "magnetic_order": "none"}, "notes_on_the_results": {"notes": ["There is no first-order Raman line. Weaker scattering by pairs of phonons isn't calculated.", "A separate calculation of its harmonic spectrum, by frozen waves, found no imaginary mode at its own wavevectors.", "The remaining notes are on the crystal's structure and ground state.", "The crystal lies 9 meV per atom above another structure of this formula, one from OQMD in space group I4/mmm."]}, "run_times": {"this_property": ["r²SCAN DFPT Γ-point phonons with their ground state (4 atoms, 3,072 k-points): 7.0 min on 16 vCPUs (AMD EPYC)."]}}